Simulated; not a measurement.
{"formula": "La2IrPt3Sb4", "space_group": "P-4m2", "property": "plasma frequency and Fermi velocity", "method": {"name": "r²SCAN", "program": "The DFT code and BoltzTraP2 26.3.1", "known_error": "In our tests on 28 metals, its plasma frequencies missed the measured ones by 13% in the median and were mostly too high, most of all in the magnets Fe and FeSn, at 1.7 and 2.6 times the measured."}, "notes": ["BoltzTraP2 interpolated the bands from 1470 irreducible k-points. The sums over the Fermi surface are at 300 K, without spin–orbit coupling. The plasma frequency is Drude's, unscreened. All electrons are taken to have one mean free path λ, which isn't calculated. Correlations that make electrons heavier are left out."], "structure": {"cell": {"a": 4.673, "c": 10.44}, "sites": [["La", "2g", 0, 0.5, 0.2362], ["Ir", "1a", 0, 0, 0], ["Pt", "1b", 0.5, 0.5, 0], ["Pt", "2g", 0, 0.5, 0.6247], ["Sb", "1c", 0.5, 0.5, 0.5], ["Sb", "1d", 0, 0, 0.5], ["Sb", "2g", 0, 0.5, 0.8745]], "relaxed_in": "r²SCAN", "starting_structure": "a calculated one from the Alexandria database"}, "values": {"plasma_frequency_eV": 3.43, "rms_fermi_velocity_1e5_m_per_s": 5.29, "resistivity_times_mean_free_path_1e-16_ohm_m2": 23.6, "lowest_plasma_frequency_eV": 2.64, "highest_plasma_frequency_eV": 3.76, "resistivity_times_mean_free_path_along_best_axis_1e-16_ohm_m2": 19.3, "resistivity_times_mean_free_path_along_worst_axis_1e-16_ohm_m2": 42.7}, "ground_state": {"method": "r²SCAN", "program": "dft", "energy_above_hull_meV_per_atom": 85, "magnetic_order": "none"}, "notes_on_the_results": {"notes": ["The plasma frequency is 3.76 eV in the ab plane and 2.64 along c, with a root mean square of 3.43. On their own k-mesh, these sums have 0.37 states per eV and atom at the Fermi level.", "The resistivity times λ is 19.3 × 10⁻¹⁶ Ω m² in the ab plane and 42.7 along c, with a harmonic mean of 23.6."]}, "run_times": {"this_property": ["r²SCAN single point with band energies (10 atoms, 196 k-points, bands at 40 k-points): 35 s on 4 vCPUs (AMD EPYC).", "r²SCAN single point with band energies, 9 runs (10 atoms, 196 k-points): from 13 s (bands at 105 k-points) to 44 s (bands at 735 k-points) on 16 vCPUs, summing to 5.0 min.", "BoltzTraP2, band interpolation and Boltzmann transport, 5 runs (10 atoms, 5 bands): from 3 s (40 irreducible k-points) to 21 s (1,470 irreducible k-points) on 4 vCPUs (AMD EPYC), summing to 39 s.", "Together these used 84 vCPU-minutes."]}}